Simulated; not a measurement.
{"material": "amorphous Ti₆₇W₂₄Si₉ oxide", "nominal_atomic_percent": {"O": 69.14, "Si": 2.78, "Ti": 20.68, "W": 7.41}, "how_its_cells_were_made": "The learned potential PET-MAD-S 1.6 cooled 6 melts of about 99 atoms (starting temperature 2700 to 3100 K) at 60 to 68 K/ps, with its pressure corrected to DFT's, to 45% of their starting temperature, and then to 300 K in a few ps. VASP, in r²SCAN+rVV10 without spin, then relaxed each glass's atoms and volume at 0 K. Springs kept the hot anions from pairing. So fast a quench leaves more disorder than a real glass has, and the composition may really crystallise or unmix.", "cell": "Number 3 of 6. One cell's values scatter about the glass's.", "atoms_in_the_cell": {"O": 67, "Si": 3, "Ti": 20, "W": 7}, "structure": {"method": "A learned potential's quench, last relaxed in r²SCAN+rVV10 by our DFT code.", "cubic_cell_side_angstrom": 10.804, "positions_angstrom": {"O": [[8.05, 2.67, 10.66], [1.17, 4.74, 9.5], [6.27, 2.22, 5.52], [6.15, 0.38, 8.0], [10.76, 10.38, 3.52], [3.5, 4.43, 10.73], [4.6, 5.17, 6.21], [7.64, 5.16, 10.36], [0.98, 2.94, 7.61], [8.69, 0.07, 7.57], [0.94, 7.3, 9.88], [6.89, 10.21, 5.54], [6.78, 7.27, 4.96], [5.86, 7.2, 7.83], [4.57, 3.88, 3.55], [3.23, 8.29, 2.66], [10.61, 3.21, 0.35], [2.28, 3.39, 2.32], [10.65, 9.39, 9.16], [2.06, 6.2, 1.29], [5.98, 8.99, 9.75], [1.84, 8.11, 7.05], [8.8, 0.8, 2.22], [3.46, 2.77, 7.98], [7.73, 2.45, 7.77], [4.68, 10.57, 3.85], [10.37, 9.49, 6.33], [6.73, 4.61, 5.16], [4.58, 6.01, 1.86], [2.54, 0.29, 2.57], [3.32, 6.35, 8.74], [8.73, 1.47, 5.21], [0.93, 1.65, 5.27], [8.98, 7.97, 3.37], [8.72, 7.46, 9.12], [5.92, 3.88, 1.28], [3.63, 0.39, 6.57], [6.49, 8.73, 2.98], [3.2, 2.67, 5.31], [2.02, 9.58, 5.06], [6.07, 1.31, 2.45], [0.39, 0.59, 0.84], [1.9, 2.35, 10.21], [3.52, 7.67, 0.04], [0.2, 2.38, 3.03], [9.09, 9.3, 0.47], [4.43, 8.55, 5.77], [0.56, 8.79, 1.75], [0.92, 7.71, 3.92], [4.67, 10.17, 0.93], [9.48, 4.02, 8.8], [1.38, 0.26, 7.5], [6.81, 0.66, 10.78], [10.33, 1.35, 9.04], [5.7, 3.22, 9.42], [9.87, 6.69, 0.87], [7.99, 3.17, 2.99], [4.04, 2.11, 1.14], [10.52, 6.47, 5.93], [5.79, 6.65, 10.35], [4.09, 0.84, 9.69], [3.79, 9.18, 8.36], [10.23, 5.54, 3.4], [9.41, 4.08, 5.41], [7.17, 5.11, 7.83], [7.29, 6.22, 2.45], [1.2, 4.49, 4.91]], "Si": [[3.41, 7.12, 1.59], [10.51, 5.17, 4.95], [7.43, 7.48, 3.44]], "Ti": [[6.17, 5.98, 6.32], [10.3, 1.17, 4.21], [7.29, 0.88, 6.54], [9.92, 7.95, 10.38], [0.59, 8.09, 5.74], [10.03, 10.31, 1.63], [4.07, 4.01, 1.72], [7.93, 3.22, 4.76], [6.41, 5.58, 1.01], [4.96, 3.6, 5.23], [4.58, 7.71, 9.22], [3.7, 2.69, 9.74], [7.19, 6.53, 9.07], [10.4, 7.13, 2.56], [5.74, 9.3, 4.56], [1.05, 2.26, 1.15], [7.54, 1.97, 1.63], [1.73, 9.34, 3.14], [1.74, 3.02, 4.09], [2.35, 1.85, 6.81]], "W": [[7.45, 3.5, 9.17], [5.67, 10.76, 9.67], [10.43, 10.54, 7.89], [0.11, 3.07, 9.21], [4.36, 0.54, 2.15], [2.17, 6.06, 10.13], [3.14, 9.45, 6.62]]}}, "density": {"method": "The volume that VASP's r²SCAN+rVV10 gave after the learned potential's quench.", "known_error": "It was 4% from the measured density (root mean square) in 45 oxide glasses and dense films.", "g_per_cm3": 4.48}, "thermal_conductivity": {"method": "Calculated by the harmonic theory of Allen and Feldman, in r²SCAN+rVV10 without spin, by our plane-wave PAW DFT code. That relaxed the cell's atoms again at its volume, to 0.003 eV/Å, and found its force constants by perturbation theory, at 500 eV and Γ. They were interpolated to 4×4×4 wavevectors, with the long-ranged forces of the Born charges. A mode's diffusivity sums its couplings to the others by the heat flux, and we gave that sum's delta function a Gaussian's standard deviation of 1.3 meV, which is four spacings of the lower half of the modes. The modes have Bose–Einstein statistics, and the structure is frozen at every temperature. Anharmonicity, the long free paths of sound waves, any electrons' heat and a film's interfaces are left out.", "known_error": "It usually reads low, and it failed its check on films. For about 55 bulk oxide glasses at room temperature, it gave a median 0.8 of the measured value, and 0.65 to 1.1 for eight in ten. About a quarter of those were measured as diffusivities, which we multiplied by our own heat capacities. For 19 oxide and nitride films the median was 0.8 too, but that range was 0.5 to 1.6, and it predicted the changes between one laboratory's films no better than assuming none. In–Zn and In–Ga–Zn oxides read 0.45 to 0.75, and no oxide of Hf or Zr could be checked. Other temperatures are nearly unchecked, and the cold values can be much lower still, as Si₃N₄'s was at 100 K.", "at_300_k_w_per_m_k": 0.837, "along_x_y_and_z_at_300_k_w_per_m_k": [0.863, 0.796, 0.852], "by_temperature_w_per_m_k": {"100 K": 0.403, "150 K": 0.566, "200 K": 0.684, "250 K": 0.772, "300 K": 0.837, "400 K": 0.923, "500 K": 0.975, "600 K": 1.01}}, "dielectric_response": {"method": "Perturbation theory in r²SCAN+rVV10 by our DFT code, on a shifted 2×2×2 mesh, with the ions' part from the harmonic modes at Γ. One soft mode can dominate that part in a cell.", "known_error": "These weren't themselves checked against measurements. In 356 oxide cells both constants were a median 2% above those of a method in VASP, whose static constant erred by about 25% against measured oxides. That one was 1.6 to 1.8 times too high for five of nine films with much La or Zr, and only 0.4 to 0.6 of the four highest measured constants, those of Nb₂O₅, SrTa₂O₆, LaLuO₃ and a bismuth borate.", "electronic_dielectric_constant": 4.59, "static_dielectric_constant": 21.3, "mean_born_charges_e": {"O": -2.41, "Si": 4.05, "Ti": 5.21, "W": 6.47}}, "run_times": ["r²SCAN+rVV10 relaxation, perturbation theory with a field and Allen–Feldman sums in our DFT code (97 atoms): 513 s on 16 vCPUs (AMD EPYC)."]}